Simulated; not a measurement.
{"formula": "HfTi2S6", "space_group": "P-31m", "property": "dielectric response", "method": {"name": "r²SCAN perturbation theory for the field, and r²SCAN+rVV10 finite displacements for the vibrations, at 0 K", "program": "dft", "known_error": "In our tests against measurements, in r²SCAN, electronic permittivities over 5, in transition metals' compounds, were typically 16% too high (12 crystals), and static ones over 40 were from 6 to 130% too high, the largest worst (8, mostly measured at room temperature)."}, "notes": ["In our tests on crystals that have gaps under 1.5 eV and no Pb or Bi, the electronic permittivity was up to 40% off.", "The indices and the reflectance, at normal incidence, hold well below the gap and above the vibrations, and the polarisability is by Clausius and Mossotti's relation. A single permittivity is a mean over directions, and the single index and the reflectance follow from the mean electronic permittivity. The principal indices are listed lowest first, and the birefringence is their spread.", "Tensors have x along a and y in the plane of a and b, and a Born tensor is that of the atom at its site's listed position, with a row for each direction of the field.", "The listed frequencies are harmonic, at Γ and transverse, with each degenerate set given once. Stability away from Γ wasn't calculated.", "The values leave out spin–orbit coupling."], "caution": "Some of these results are doubtful; see the notes after them.", "values": {"static_permittivity": 67.4, "electronic_permittivity": 12.1, "ionic_permittivity": 55.3, "refractive_index": 3.48, "principal_refractive_indices": [2.607, 3.841, 3.841], "birefringence": 1.234, "reflectance_below_the_gap": 0.306, "electronic_polarisability_Å3_per_formula_unit": 34.4, "static_permittivity_tensor": [[97.3, 0, 0], [0, 97.3, 0], [0, 0, 7.66]], "electronic_permittivity_tensor": [[14.8, 0, 0], [0, 14.8, 0], [0, 0, 6.8]], "born_charges_e": [{"site": "Hf", "mean": 5.28, "tensor": [[7.14, 0, 0], [0, 7.14, 0], [0, 0, 1.55]]}, {"site": "Ti", "mean": 5.82, "tensor": [[7.64, 0, 0], [0, 7.64, 0], [0, 0, 2.17]]}, {"site": "S", "mean": -2.82, "tensor": [[-3.45, 0, 0.05], [0, -4.02, 0], [0.13, 0, -0.98]]}], "infrared_active_frequencies_cm-1": [71, 121, 178, 251, 256, 311, 356], "permittivity_that_each_adds": [0.0, 46.3, 8.54, 0.13, 0.01, 0.03, 0.27], "other_optical_frequencies_cm-1": [76, 211, 245, 250, 276, 322, 324, 329, 346], "highest_polar_longitudinal_frequency_cm-1": 377}, "structure": {"cell": {"a": 6.043, "c": 5.788}, "sites": [["Hf", "1a", 0, 0, 0], ["Ti", "2c", "1/3", "2/3", 0], ["S", "6k", 0.3446, 0, 0.2445]], "relaxed_in": "r²SCAN+rVV10", "starting_structure": "a calculated one from the Alexandria database"}, "ground_state": {"method": "r²SCAN+rVV10", "program": "dft", "energy_above_hull_meV_per_atom": 14, "magnetic_order": "none"}, "notes_on_the_results": {"notes": ["The least direct gap is only 0.99 eV in r²SCAN+rVV10, whose gaps are usually too narrow, so the electronic permittivity and the figures that grow with it may be too large. In our tests r²SCAN's ε∞ was 7% above measurement in GaAs, but 29% in Cu₂O, whose band edge has d states.", "Of the 55.3 that the ions add to the mean permittivity, 46.3 comes from the vibration at 121 cm⁻¹ (kinetic energy 59% S and 34% Hf) and 8.54 from that at 178 cm⁻¹ (65% Ti, 20% Hf and 15% S). The polar vibrations' mean frequency, weighted by what each adds and taken over inverse squares, is 127 cm⁻¹.", "The lowest optical vibration's kinetic energy is 50% Hf, 30% Ti and 20% S, and the highest one's 49% S and 45% Ti.", "The structure's symmetry forbids piezoelectricity.", "The remaining notes are on the crystal's structure and ground state.", "At its size, the gap in r²SCAN+rVV10 is typically 20 to 40% too narrow, by our tests, and can be under half the real one."]}, "run_times": {"this_property": ["r²SCAN+rVV10 finite-difference Γ-point phonons with their ground state (9 atoms, 150 k-points): 35 s on 16 vCPUs (AMD EPYC).", "r²SCAN DFPT permittivity and Born charges with their ground state (9 atoms, 150 k-points, 8×8×8 k-mesh for the density and further k-points of its own for the field's response): 58 s on 16 vCPUs (AMD EPYC).", "Together these used 25 vCPU-minutes."]}}